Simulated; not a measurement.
{"formula": "Cu2HgSnSe4", "space_group": "Pmn2_1", "property": "band gap", "method": {"name": "HSE06, without phonons or spin–orbit coupling, but for the values that name the coupling", "program": "dft", "known_error": "In our tests on 80 compounds of Cu or Ag, HSE06 missed the measured gap by 0.35 eV on average, and was usually too narrow."}, "notes": ["The change that spin–orbit coupling makes to the gap is from HSE06 made self-consistent with it.", "The remaining notes are on the crystal's structure and ground state.", "r²SCAN+rVV10 puts Cu's and Ag's filled d levels too high, so such a compound's gap is typically 0.6 to 1.1 eV too narrow, and can close."], "caution": "Some of these results are doubtful; see the notes after them.", "structure": {"cell": {"a": 8.212, "b": 7.027, "c": 6.734}, "sites": [["Cu", "4b", 0.2496, 0.1656, 0], ["Hg", "2a", 0, 0.3434, 0.4963], ["Sn", "2a", 0, 0.6696, 0.0016], ["Se", "2a", 0, 0.3152, 0.1011], ["Se", "2a", 0, 0.7033, 0.6192], ["Se", "4b", 0.2453, 0.8516, 0.1437]], "relaxed_in": "r²SCAN+rVV10", "starting_structure": "a calculated one from the Open Quantum Materials Database"}, "values": {"band_gap_eV": 0.34, "gap_type": "direct", "valence_top_at": "Γ", "conduction_bottom_at": "Γ", "least_direct_gap_eV": 0.34, "band_gap_with_spin_orbit_eV": 0.27, "least_direct_gap_with_spin_orbit_eV": 0.27}, "measured": ["Measured on Cu2HgSnSe4 (stannite, I-42m): band gap 0.17 eV (300 K, direct).", "Measured on Cu2HgSnSe4 (tetragonal, I-42m): band gap 0.17 eV."], "ground_state": {"method": "r²SCAN+rVV10", "program": "dft", "energy_above_hull_meV_per_atom": 12, "band_gap_eV": 0.0, "band_gap_with_spin_orbit_eV": 0.0, "magnetic_order": "none"}, "notes_on_the_results": {"notes": ["In so narrow a gap the coupling may have inverted the bands, which this calculation doesn't check.", "The remaining notes are on the crystal's structure and ground state.", "Another structure of this formula, a measured one (COD 1531986) in space group I-42m, lies 6 meV per atom below the crystal."]}, "run_times": {"this_property": ["HSE06 single point with band energies, 9 runs (16 atoms): from 40 s (12 k-points, bands at 4 k-points) to 2.6 min (54 k-points, bands at 4 k-points) on 16 vCPUs (AMD EPYC), summing to 14 min.", "HSE06 single point, 3 runs (16 atoms): from 72 s (12 k-points) to 5.0 min (54 k-points) on 16 vCPUs (AMD EPYC), summing to 7.7 min.", "HSE06+SOC single point with band energies, 3 runs (16 atoms, 3×3×3 k-mesh): from 16 min (bands at 1 k-point) to 45 min (bands at 7 k-points) on 8 vCPUs, summing to 1.8 h.", "Together these used 20 vCPU-hours."]}}